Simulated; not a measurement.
{"formula": "Mn2(BO3)F", "space_group": "Pnma", "property": "dielectric response", "method": {"name": "r²SCAN+U (U = 1.7 eV on Mn) finite displacements for the vibrations and the Born charges, by forces and Berry phases, and HSE06 perturbation theory for the electronic permittivity, at 0 K, in its magnetic order and averaged over that order's domains", "program": "dft", "known_error": "In our tests of this method on magnetic insulators in which HSE06 gave a value, most of them with a U, the electronic permittivity was typically 5% from the measured one (12 crystals, whose mean errors reached 10%), and the static one typically 7% (15, many measured at room temperature, whose mean errors reached 21%)."}, "notes": ["Perturbation theory here doesn't take r²SCAN with spin, so the electronic permittivity is HSE06's, on the same structure.", "The indices and the reflectance, at normal incidence, hold well below the gap and above the vibrations, and the polarisability is by Clausius and Mossotti's relation. A single permittivity is a mean over directions, and the single index and the reflectance follow from the mean electronic permittivity. The principal indices are listed lowest first, and the birefringence is their spread.", "Tensors have x along a and y in the plane of a and b, and a Born tensor is that of the atom at its site's listed position, with a row for each direction of the field. An element's sites are numbered in the structure's order.", "The listed frequencies are harmonic, at Γ and transverse, with each degenerate set given once. Stability away from Γ wasn't calculated.", "The remaining notes are on the crystal's structure and ground state.", "In our tests on oxides of divalent Mn or Ni, the gap in r²SCAN with a U was mostly too narrow, by up to 1.8 eV.", "r²SCAN+U can choose the wrong magnetic order, or give one to a crystal that really has none."], "caution": "The crystal's structure or ground state is in some doubt; see the notes after the results.", "structure": {"cell": {"a": 9.755, "b": 3.281, "c": 9.642}, "sites": [["Mn", "4c", 0.0922, 0.25, 0.1766], ["Mn", "4c", 0.1386, 0.25, 0.5743], ["B", "4c", 0.1797, 0.25, 0.869], ["O", "4c", 0.0404, 0.25, 0.8531], ["O", "4c", 0.2364, 0.25, 0.0012], ["O", "4c", 0.2635, 0.25, 0.7532], ["F", "4c", 0.0082, 0.25, 0.3907]], "relaxed_in": "r²SCAN+U (U = 1.7 eV on Mn)", "starting_structure": "a guess, made by putting other elements into another crystal's structure, and relaxing or resizing it with learned potentials"}, "values": {"static_permittivity": 10.5, "electronic_permittivity": 3.03, "ionic_permittivity": 7.42, "refractive_index": 1.74, "principal_refractive_indices": [1.709, 1.747, 1.766], "birefringence": 0.057, "reflectance_below_the_gap": 0.073, "electronic_polarisability_Å3_per_formula_unit": 7.43, "static_permittivity_tensor": [[9.79, 0, 0], [0, 9.77, 0], [0, 0, 11.8]], "electronic_permittivity_tensor": [[3.12, 0, 0], [0, 2.92, 0], [0, 0, 3.05]], "born_charges_e": [{"site": "Mn1", "mean": 2.4, "tensor": [[2.5, 0, -0.02], [0, 2.5, 0], [-0.1, 0, 2.19]]}, {"site": "Mn2", "mean": 2.38, "tensor": [[2.39, 0, 0.08], [0, 2.42, 0], [0.06, 0, 2.32]]}, {"site": "B", "mean": 2.14, "tensor": [[2.85, 0, -0.02], [0, 0.47, 0], [0.03, 0, 3.1]]}, {"site": "O1", "mean": -1.85, "tensor": [[-2.7, 0, -0.14], [0, -1.47, 0], [-0.15, 0, -1.39]]}, {"site": "O2", "mean": -1.87, "tensor": [[-1.68, 0, -0.39], [0, -1.41, 0], [-0.4, 0, -2.51]]}, {"site": "O3", "mean": -1.87, "tensor": [[-1.96, 0, 0.6], [0, -1.32, 0], [0.51, 0, -2.33]]}, {"site": "F", "mean": -1.32, "tensor": [[-1.4, 0, -0.03], [0, -1.19, 0], [0.02, 0, -1.38]]}], "infrared_active_frequencies_cm-1": [93, 111, 119, 126, 146, 161, 178, 178, 215, 220, 239, 260, 269, 286, 300, 322, 322, 332, 341, 354, 382, 579, 594, 618, 621, 718, 937, 939, 1202, 1242, 1339, 1353], "permittivity_that_each_adds": [0.25, 0.27, 0.03, 0.09, 1.38, 0.79, 0.49, 0.04, 0.38, 0.11, 0.0, 0.05, 1.62, 0.69, 0.24, 0.09, 0.0, 0.4, 0.01, 0.02, 0.01, 0.0, 0.0, 0.0, 0.01, 0.07, 0.0, 0.0, 0.22, 0.16, 0.03, 0.0], "other_optical_frequencies_cm-1": [73, 73, 81, 82, 84, 87, 102, 109, 122, 143, 161, 164, 165, 182, 184, 212, 216, 222, 232, 241, 248, 251, 258, 259, 285, 293, 300, 302, 320, 322, 325, 331, 334, 370, 375, 389, 587, 596, 616, 622, 717, 718, 718, 935, 945, 1199, 1284, 1284, 1352], "highest_polar_longitudinal_frequency_cm-1": 1390}, "ground_state": {"method": "r²SCAN+U", "program": "dft", "energy_above_hull_meV_per_atom": 0, "magnetic_order": "antiferromagnetic"}, "notes_on_the_results": {"notes": ["Of the 7.42 that the ions add to the mean permittivity, 1.62 comes from the vibration at 269 cm⁻¹ (kinetic energy 39% Mn, 32% O and 25% F), 1.38 from that at 146 cm⁻¹ (64% O and 28% Mn) and 0.79 from that at 161 cm⁻¹ (77% O and 16% Mn). The lowest vibration that adds 0.1 or more is at 93 cm⁻¹ (56% Mn and 40% O), and adds 0.25. The polar vibrations' mean frequency, weighted by what each adds and taken over inverse squares, is 184 cm⁻¹.", "The lowest optical vibration's kinetic energy is 71% Mn and 28% O, and the highest one's 70% B and 30% O.", "The structure's symmetry forbids piezoelectricity.", "For comparison, the crystal was relaxed again and calculated wholly in PBEsol, with a U of 3.9 eV on Mn. Its volume there is 0.3% larger. Its gap on the k-mesh is then 2.72 eV. That gives a mean electronic permittivity of 3.34 and a static one of 11.3, with the lowest vibration at 70 cm⁻¹. That relaxation, and any run in PBEsol with phonons or Berry phases, count in this record's times, but not in its values.", "The remaining notes are on the crystal's structure and ground state.", "In rougher runs, whose k-points may differ, another magnetic order lies only 2.6 meV per Mn above the one that is given, and has a gap in r²SCAN+U that is about 0.4 eV narrower.", "In its magnetic order, a distortion shifts atoms by up to 0.01 Å, which is averaged out in the structure that is given."]}, "run_times": {"this_property": ["r²SCAN+U finite-difference Γ-point phonons with their ground state (56 atoms, 16 k-points, spin-polarised): 21 min on 16 vCPUs (Intel Xeon).", "r²SCAN+U single point with Berry-phase polarisation, 43 runs (56 atoms, 36 k-points, spin-polarised): 32 s to 2.1 min each on 16 vCPUs, summing to 61 min.", "HSE06 single point (56 atoms, 6 k-points, spin-polarised): 96 s on 16 vCPUs (Intel Xeon).", "HSE06 DFPT permittivity and Born charges with their ground state (56 atoms, 6 k-points, further k-points of its own for the field's response, spin-polarised): 21 min on 32 vCPUs (Intel Xeon).", "PBEsol+U single point, 2 runs (56 atoms, spin-polarised): 20 s (16 k-points) and 62 s (72 k-points) on 16 vCPUs (Intel Xeon).", "PBEsol+U relaxation (56 atoms, 16 k-points, spin-polarised, 5 steps): 31 s on 16 vCPUs (Intel Xeon).", "PBEsol+U single point with band energies, 2 runs (56 atoms, 72 k-points, spin-polarised): 51 s (bands at 5 k-points) and 2.0 min (bands at 68 k-points) on 16 vCPUs (Intel Xeon).", "PBEsol+U DFPT Γ-point phonons, permittivity and Born charges with their ground state (56 atoms, 24 k-points, further k-points of its own for the field's response, spin-polarised): 41 min on 16 vCPUs (Intel Xeon).", "Together these used 46 vCPU-hours."]}}